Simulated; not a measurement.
{"formula": "Ag3Bi3MnSe8", "space_group": "R-3m", "property": "lattice thermal conductivity", "of": {"temperature_K": 300}, "method": {"name": "the phonons' Boltzmann equation with three-phonon, four-phonon and isotope scattering but none by electrons or spins, and wave-like tunnelling between branches, on forces from r²SCAN+rVV10", "program": "The DFT code, phono3py 4.13 and FourPhonon 1.3, with our own scripts for the force constants", "known_error": "In our test on six metals, against the lattice's part in published calculations that have the electrons' scattering, three came within 15% and three were about 2 to 4 times too high, and four carbides and nitrides that we checked for their high values were 4 to 9 times too high."}, "notes": ["The crystal is taken as perfectly ordered, and any mixing of its elements on one kind of site, as in a solid solution, would usually lower the conductivity, and greatly if their masses differ widely.", "The conductivity is a mean over directions, for the perfect lattice as it is at 0 K, whether or not that survives to this temperature.", "The force constants were fitted to the forces in 84 randomly displaced supercells, without the long-range forces of Born charges, which need a gap.", "The forces are those of the ferromagnetic state that was calculated, at 0 K. Heat that the spins carry is left out, and so is their scattering of phonons. That scattering would lower the lattice's part, above all where the spins are disordered.", "The strongest bonds set the cubic forces' share, which says little of a loosely held atom.", "The carriers' medians are weighted by the heat that each mode carries, and that of the free path needn't be the product of the other two. These medians follow whichever modes still carry the heat, so more scattering can raise them.", "Branches are counted from the lowest at each wavevector.", "The phonons' mesh has 441 wavevectors, and a listed mode's share of the heat is that of all its equivalent wavevectors together. The modes nearest Γ also stand for the longer waves that the mesh misses, so their shares, and those of the lowest frequencies, depend on the mesh.", "Tunnelling between branches is in the conductivity, and is left out of the shares of the heat and of the medians.", "An element's sites are numbered in the order in which the structure lists them.", "The heat capacity and the diffusivity too are the vibrations' alone.", "The supercells' electrons are smeared by 0.2 eV, which weakens any anomaly that comes from the Fermi surface.", "Wavevectors q are in the reciprocal axes of the conventional cell.", "The vibrations are calculated without spin–orbit coupling, which can shift them with such heavy atoms.", "The remaining notes are on the crystal's structure and ground state.", "Without a U, r²SCAN+rVV10 can turn an insulating sulfide or selenide with moments into a metal, as r²SCAN did GaV₄S₈ in our tests, though most such metals had no gap in HSE06 either.", "r²SCAN+rVV10 can give a metal moments that are too large, or that the real one lacks, and can choose the wrong order."], "caution": "Some of these results are doubtful; see the notes after them.", "structure": {"cell": {"a": 8.136, "c": 19.504}, "sites": [["Ag", "9d", 0.5, 0, 0.5], ["Bi", "9e", 0.5, 0, 0], ["Mn", "3a", 0, 0, 0], ["Se", "6c", 0, 0, 0.2449], ["Se", "18h", 0.1486, 0.8514, 0.0799]], "relaxed_in": "r²SCAN+rVV10", "starting_structure": "a calculated one from the Alexandria database"}, "values": {"conductivity_W_per_m_K": 0.87, "conductivity_by_axis_W_per_m_K": {"a": 0.95, "b": 0.95, "c": 0.71}, "isotopically_pure_conductivity_W_per_m_K": 0.88, "conductivity_in_100_nm_grains_W_per_m_K": 0.8, "conductivity_by_axis_within_one_100_nm_grain_W_per_m_K": {"a": 0.89, "b": 0.89, "c": 0.64}, "frequency_below_which_heat_is_carried_in_100_nm_grains_cm-1": {"50%": 40, "90%": 117}, "percent_of_heat_by_the_lowest_three_branches_in_100_nm_grains": 48, "lattice_thermal_diffusivity_mm2_per_s": 0.54, "isochoric_heat_capacity_MJ_per_m3_K": 1.63, "heat_carriers": {"median_free_path_nm": 4.7, "median_speed_km_per_s": 1.4, "median_lifetime_ps": 3.2, "percent_of_heat_capacity_that_carries_half_the_heat": 1.6}, "frequency_below_which_heat_is_carried_cm-1": {"50%": 34, "90%": 113}, "percent_of_heat_by_frequency_cm-1": {"0 to 20": 24, "20 to 40": 31, "40 to 60": 17, "60 to 80": 5, "80 to 100": 8, "100 to 120": 7, "120 to 140": 5, "over 140": 3}, "percent_of_heat_by_branch": {"1": 19, "2": 20, "3": 16, "4": 4, "5": 6, "6": 5, "7 to 45": 31}, "modes_that_carry_the_most_heat": [{"branch": 3, "at": "q = (1/7, 0, 0)", "equivalent_wavevectors": 6, "frequency_cm-1": 24, "speed_km_per_s": 3.5, "lifetime_ps": 8.8, "percent_of_heat": 5.8}, {"branch": 2, "at": "q = (0, 1/7, 1/3)", "equivalent_wavevectors": 6, "frequency_cm-1": 13, "speed_km_per_s": 1.5, "lifetime_ps": 52, "percent_of_heat": 5.0}, {"branch": 1, "at": "q = (0, 1/7, 1/3)", "equivalent_wavevectors": 6, "frequency_cm-1": 13, "speed_km_per_s": 1.4, "lifetime_ps": 52, "percent_of_heat": 4.9}, {"branch": 2, "at": "q = (1/7, 0, 0)", "equivalent_wavevectors": 6, "frequency_cm-1": 13, "speed_km_per_s": 1.9, "lifetime_ps": 18, "percent_of_heat": 3.4}, {"branch": 3, "at": "q = (1/7, 0, 1/3)", "equivalent_wavevectors": 6, "frequency_cm-1": 28, "speed_km_per_s": 3.0, "lifetime_ps": 6.5, "percent_of_heat": 2.6}, {"branch": 3, "at": "q = (0, 0, 1/3)", "equivalent_wavevectors": 2, "frequency_cm-1": 18, "speed_km_per_s": 3.0, "lifetime_ps": 17, "percent_of_heat": 2.5}, {"branch": 1, "at": "q = (1/7, 0, 1/3)", "equivalent_wavevectors": 6, "frequency_cm-1": 14, "speed_km_per_s": 1.6, "lifetime_ps": 15, "percent_of_heat": 1.7}, {"branch": 5, "at": "q = (1/7, 1/7, 0)", "equivalent_wavevectors": 6, "frequency_cm-1": 41, "speed_km_per_s": 3.2, "lifetime_ps": 3.7, "percent_of_heat": 1.5}], "heat_capacity_weighted_anharmonic_linewidth_percent_of_frequency": 7.9, "cubic_forces_at_classical_thermal_displacements_percent_of_harmonic": 24, "four_phonon_percent_of_heat_carrying_phonons_scattering": 11, "tunnelling_percent_of_conductivity": 39}, "ground_state": {"method": "r²SCAN+rVV10", "program": "dft", "energy_above_hull_meV_per_atom": 45, "magnetic_order": "ferromagnetic"}, "notes_on_the_results": {"notes": ["In r²SCAN+rVV10 the crystal has no gap, or one of under 0.1 eV. Heat that electrons carry, which is most of a good metal's, is left out, and so is their scattering of phonons. In our test, InAs, InSb and black phosphorus, whose calculated gaps are under 0.1 eV, came within 13% of their measured conductivities. Cu, TiC and θ-TaN came within 15% of the lattice's part in published calculations that have that scattering, but W was 4 times as high. Al was about 2 to 3.5 times as high as published even without it. TiN, HfN, TaC and NbC, which were checked for their high values, were 4 to 9 times as high as published lattice parts.", "The conductivity would be 8% higher without four-phonon scattering, and 1% lower in the relaxation-time approximation.", "Our own correction for the longest sound waves, which phono3py's mesh samples poorly, gives 7% of the conductivity.", "The grains' walls are taken to scatter every phonon. The conductivity in grains includes 0.34 W/(m K) of tunnelling, which was calculated again with the walls' scattering added to the modes' widths. The values by axis within one grain include tunnelling.", "Tunnelling isn't calculated again for the mean values without four-phonon scattering and with one isotope of each element, but is held at 0.34 W/(m K).", "By the fitted force constants, the lowest optical mode at Γ is 35 cm⁻¹, with 56% of its kinetic energy on Bi, 23% on Ag and 21% on Se (17% on Se2); and the lowest mode of the waves that double the cell, at q = (0, 1/2, 1), is 26 cm⁻¹, with 43% of its kinetic energy on Bi, 29% on Ag and 28% on Se (18% on Se2). Under 40 cm⁻¹ the fit can be off by tens of cm⁻¹, and can hide a weak instability. A mode can be low because its atoms are heavy, so these shares needn't show which atom is held most loosely.", "At 300 K its phonons are strongly damped. Heat then also shifts their frequencies, which is left out, and can change the value by a third or more.", "A separate calculation of its harmonic spectrum, by frozen waves, found no imaginary mode at its own wavevectors.", "The remaining notes are on the crystal's structure and ground state.", "The ground state's Fermi level lies about 0.5 eV below a gap of about 0.4 eV, with 2 holes between them for every 15 atoms."]}, "run_times": {"this_property": ["Drawing of randomly displaced supercells: 2 s on 4 vCPUs (AMD EPYC).", "r²SCAN+rVV10 single point, 88 runs (spin-polarised): from 47 s (45 atoms, 18 k-points) to 4.5 min (75 atoms, 30 k-points) on 16 vCPUs (AMD EPYC), summing to 3.0 h.", "phono3py and FourPhonon, phonon Boltzmann transport with three-phonon scattering and randomly sampled four-phonon processes, after a fit of force constants to given forces (15 atoms, 441 three-phonon q-points): 2.3 min on 16 vCPUs (AMD EPYC).", "Together these used 49 vCPU-hours."]}}